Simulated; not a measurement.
{"formula": "RbScCr2O8", "space_group": "P-3m1", "property": "effective masses", "method": {"name": "r²SCAN without spin–orbit coupling or phonons, as the bare bands' conductivity masses, averaged over each edge's carriers at 300 K", "program": "The DFT code and BoltzTraP2 26.3.1", "known_error": "In our tests against HSE06 with spin–orbit coupling, r²SCAN's mean masses were 8% off for the electrons of 12 semiconductors and 13% off for the holes of nine, which were mostly too light."}, "notes": ["A carrier's mass is the harmonic mean over directions.", "The distance to the next band is the least at one k-point, among the states within 0.1 eV of the edge.", "The remaining notes are on the crystal's structure and ground state.", "In a chromate or an alkali metal's vanadate, the gap in r²SCAN can be too wide, as four were by 15 to 23% in our tests."], "values": {"electron_mass_mₑ": 1.9, "electron_masses_by_direction_mₑ": {"in the ab plane": 1.5, "along c": 4.9}, "electron_density_of_states_mass_mₑ": 3.1, "effective_density_of_conduction_states_at_300_K_per_cm3": 1.3e+20, "conduction_bottom_at": "Γ", "distance_to_the_next_conduction_band_eV": 0.0, "hole_mass_mₑ": 2.9, "hole_masses_by_direction_mₑ": {"in the ab plane": 1.9, "along c": 49}, "hole_density_of_states_mass_mₑ": 4.7, "effective_density_of_valence_states_at_300_K_per_cm3": 2.6e+20, "valence_top_at": "Γ", "distance_to_the_next_valence_band_eV": 0.08}, "structure": {"cell": {"a": 5.569, "c": 7.638}, "sites": [["Rb", "1a", 0, 0, 0], ["Sc", "1b", 0, 0, 0.5], ["Cr", "2d", "1/3", "2/3", 0.2643], ["O", "2d", "1/3", "2/3", 0.0555], ["O", "6i", 0.1713, 0.8287, 0.3342]], "relaxed_in": "r²SCAN", "starting_structure": "a calculated one from the Materials Cloud three-dimensional crystals database, as copied in the data set Massive Atomic Diversity"}, "ground_state": {"method": "r²SCAN", "program": "dft", "energy_above_hull_meV_per_atom": 0, "magnetic_order": "none"}, "notes_on_the_results": {"notes": ["Two bands meet at the conduction bottom."]}, "run_times": {"this_property": ["r²SCAN single point with band energies, 2 runs (12 atoms, 48 k-points): 6 s (bands at 1 k-point) and 7 s (bands at 38 k-points) on 4 vCPUs (AMD EPYC).", "r²SCAN single point with band energies, 4 runs (12 atoms, 48 k-points): from 9 s (bands at 129 k-points) to 14 s (bands at 320 k-points) on 16 vCPUs (AMD EPYC), summing to 45 s.", "BoltzTraP2, band interpolation and Boltzmann transport (12 atoms, 9 bands, 347 irreducible k-points): 8 s on 4 vCPUs (Intel Xeon).", "Together these used 13 vCPU-minutes."]}}